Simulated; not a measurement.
{"series": "XPS lines: the Ga vacancy in a stack of Al₂O₃ on GaN(0001), by its depth at interface 2, the N face, (000-1), of GaN under Al₂O₃", "what_changes": "its depth. The atom with the hole differs too, as each member says", "about": "These values are gathered from the members' own records, and the series may have further members that aren't given here. A pair of members is compared in the methods that have both. The methods disagree on it if two put it in opposite orders, each by more than any stated margin, and it's otherwise too close to tell if one is within that margin. Signs are counted likewise. A percentage is null where the mean size is within the margin. Agreement between methods doesn't show that they're right.", "quantities": [{"quantity": "the change that the defect makes in an atom's N 1s binding energy, in eV, with the defect in charge +3", "methods_and_checks": ["XPS binding energies by ΔSCF in VASP 6.6.1, with plane waves to 420 eV and PAW potentials, in the screened hybrid HSE06, the meta-GGA r²SCAN and the GGA PBEsol, each self-consistent. A binding energy is the total energy with one core electron taken from one atom, less the ground state's, with the atoms held. The valence electrons relax about the hole. The hole is spherical and has no spin, and the other core electrons are frozen, so there are no multiplets, spin–orbit splittings, satellites or widths. The structures were relaxed beforehand in our DFT code's HSE06. The runs have the one k-point (¼, ¼, ¼). The electron leaves the cell, and the hole's periodic images are removed by this study's own solution of Komsa and Pasquarello's model, with the layers' calculated optical permittivities. That leaves a lone hole at its nearest interface, with the thick layer on each side going on for ever, and with any layer of under 8.5 Å between them as it is. No layer has free carriers. The defect has the lowest form that a search found near its site, from starts that were built by rule or proposed by learned potentials. It's named as it was built, and its bonds show what it became. Only a few of the added and near atoms have a hole. Most near ones were picked for a bond to an added atom or for the largest change of their potential in our DFT code, so they aren't typical. Each charge has the spin that a search for lower electronic states found in our DFT code, and keeps it with the hole. Of the charges that stayed at the defect, those given are up to three that HSE06 has lowest as the Fermi level crosses the gap of GaN, with the one at its top, and the neutral one of a bare O vacancy. None under −4 was tried, and those over +4 only for some impurities and added protons. The defect's own images are removed by that model too, with static permittivities, and its cell is lined up with the clean stack at the far atoms. Each binding energy is calculated as a difference from the same line in a gas, and put on an absolute scale by the measured N 1s at 405.56 eV in NH₃ (as given in Huang, J. Chem. Theory Comput., 20, 7990, 2024). A shift uses no measured value. The valence edge of GaN is its bulk's, at the layer's middle in the clean stack, in each functional's own bands, and a crystal's includes spin–orbit coupling. Its distance from this cell's last filled level is our DFT code's, with r²SCAN's for PBEsol. A measurement from the Fermi level is higher by that level's height over the edge. Against measurements, this study's HSE06 values (r²SCAN's at metals) were off on average by 0.32 eV (28.4%) in 55 shifts of atoms at interfaces or defects (with the right sign in 50 of the 51 of 0.3 eV or more), 0.33 eV (12.1%) in 16 shifts between layers (with the right sign in 16 of the 16 of 0.3 eV or more) and 0.42 eV (42% of a typical shift of 1 eV) in 38 lines counted from another element's or from a metal's Fermi level. Our marks are 25% with nine right signs in ten for each of the first two groups, and 0.5 eV for the third. By those, the first misses. Without GeO₂'s values, whose miss led us to change Ge's PAW file, the first group was 0.29 eV (26.6%) off, and the first misses. 49 more measured values have no calculated one. A measured peak's assignment to a bonding is itself often inferred, and some were measured on another shell, as Ga's and Ge's 3d. As a test of the frozen core, HSE06's shifts between gas molecules were set against all-electron ΔSCF in PySCF: N 1s was, on average over 5 shifts, 0.07 eV (2%) off. Each value is one atom's, in one small model, and atoms of one bonding differ by a few tenths of an eV in a glass. The core is frozen but for the hole."], "members": [{"member": "a vacancy of Ga (built at Ga86), 6.1 Å into the GaN from interface 1: N71, 0.2 Å from the defect's centre, with bonds to three N", "note": "With the defect in charge +3, a neighbouring N has moved into the vacant site; N71 lies 2.1 Å from its own site in the clean stack; N71 has moved onto the site of Ga86.", "HSE06": 5.16, "r²SCAN": 5.06, "PBEsol": 4.86}, {"member": "a vacancy of Ga (built at Ga86), 6.1 Å into the GaN from interface 1: N72, 1.6 Å from the defect's centre, with bonds to three Ga and one N", "note": "With the defect in charge +3, a neighbouring N has moved into the vacant site; N71 lies 2.1 Å from its own site in the clean stack; N71 has moved onto the site of Ga86.", "HSE06": 2.27, "r²SCAN": 2.21, "PBEsol": 2.14}, {"member": "a vacancy of Ga (built at Ga53), 4.2 Å into the GaN from interface 2: N68, 1.6 Å from the defect's centre, with bonds to two Ga and one N", "note": "With the defect in charge +3, a neighbouring N has moved into the vacant site; N41 lies 1.7 Å from its own site in the clean stack; N41 has moved onto the site of Ga53.", "HSE06": 2.78, "r²SCAN": 2.64, "PBEsol": 2.45}], "agreement": {"margin": 0.1, "all methods": {"on_each_member's_sign": {"agree": 3, "disagree": 0}, "on_each_pair's_order": {"agree": 3, "disagree": 0}}, "r²SCAN against HSE06": {"on_each_member's_sign": {"agree": 3, "disagree": 0}, "on_each_pair's_order": {"agree": 3, "disagree": 0}, "mean_difference": -0.1, "mean_absolute_difference_as_percent_of_the_mean_size": 2.9, "mean_absolute_difference_in_changes_between_members_as_percent_of_their_mean_size": 2.8}, "PBEsol against HSE06": {"on_each_member's_sign": {"agree": 3, "disagree": 0}, "on_each_pair's_order": {"agree": 3, "disagree": 0}, "mean_difference": -0.253, "mean_absolute_difference_as_percent_of_the_mean_size": 7.4, "mean_absolute_difference_in_changes_between_members_as_percent_of_their_mean_size": 6.9}}}, {"quantity": "the change that the defect makes in an atom's N 1s binding energy, in eV, with the defect in charge −3", "methods_and_checks": ["XPS binding energies by ΔSCF in VASP 6.6.1, with plane waves to 420 eV and PAW potentials, in the screened hybrid HSE06, the meta-GGA r²SCAN and the GGA PBEsol, each self-consistent. A binding energy is the total energy with one core electron taken from one atom, less the ground state's, with the atoms held. The valence electrons relax about the hole. The hole is spherical and has no spin, and the other core electrons are frozen, so there are no multiplets, spin–orbit splittings, satellites or widths. The structures were relaxed beforehand in our DFT code's HSE06. The runs have the one k-point (¼, ¼, ¼). The electron leaves the cell, and the hole's periodic images are removed by this study's own solution of Komsa and Pasquarello's model, with the layers' calculated optical permittivities. That leaves a lone hole at its nearest interface, with the thick layer on each side going on for ever, and with any layer of under 8.5 Å between them as it is. No layer has free carriers. The defect has the lowest form that a search found near its site, from starts that were built by rule or proposed by learned potentials. It's named as it was built, and its bonds show what it became. Only a few of the added and near atoms have a hole. Most near ones were picked for a bond to an added atom or for the largest change of their potential in our DFT code, so they aren't typical. Each charge has the spin that a search for lower electronic states found in our DFT code, and keeps it with the hole. Of the charges that stayed at the defect, those given are up to three that HSE06 has lowest as the Fermi level crosses the gap of GaN, with the one at its top, and the neutral one of a bare O vacancy. None under −4 was tried, and those over +4 only for some impurities and added protons. The defect's own images are removed by that model too, with static permittivities, and its cell is lined up with the clean stack at the far atoms. Each binding energy is calculated as a difference from the same line in a gas, and put on an absolute scale by the measured N 1s at 405.56 eV in NH₃ (as given in Huang, J. Chem. Theory Comput., 20, 7990, 2024). A shift uses no measured value. The valence edge of GaN is its bulk's, at the layer's middle in the clean stack, in each functional's own bands, and a crystal's includes spin–orbit coupling. Its distance from this cell's last filled level is our DFT code's, with r²SCAN's for PBEsol. A measurement from the Fermi level is higher by that level's height over the edge. Against measurements, this study's HSE06 values (r²SCAN's at metals) were off on average by 0.32 eV (28.4%) in 55 shifts of atoms at interfaces or defects (with the right sign in 50 of the 51 of 0.3 eV or more), 0.33 eV (12.1%) in 16 shifts between layers (with the right sign in 16 of the 16 of 0.3 eV or more) and 0.42 eV (42% of a typical shift of 1 eV) in 38 lines counted from another element's or from a metal's Fermi level. Our marks are 25% with nine right signs in ten for each of the first two groups, and 0.5 eV for the third. By those, the first misses. Without GeO₂'s values, whose miss led us to change Ge's PAW file, the first group was 0.29 eV (26.6%) off, and the first misses. 49 more measured values have no calculated one. A measured peak's assignment to a bonding is itself often inferred, and some were measured on another shell, as Ga's and Ge's 3d. As a test of the frozen core, HSE06's shifts between gas molecules were set against all-electron ΔSCF in PySCF: N 1s was, on average over 5 shifts, 0.07 eV (2%) off. Each value is one atom's, in one small model, and atoms of one bonding differ by a few tenths of an eV in a glass. The core is frozen but for the hole."], "members": [{"member": "a vacancy of Ga (built at Ga86), 6.1 Å into the GaN from interface 1: N71, 2.1 Å from the defect's centre, with bonds to three Ga", "HSE06": -2.63, "r²SCAN": -2.53, "PBEsol": -2.44}, {"member": "a vacancy of Ga (built at Ga86), 6.1 Å into the GaN from interface 1: N72, 2.1 Å from the defect's centre, with bonds to three Ga", "HSE06": -2.62, "r²SCAN": -2.53, "PBEsol": -2.44}, {"member": "a vacancy of Ga (built at Ga53), 4.2 Å into the GaN from interface 2: N41, 2.2 Å from the defect's centre, with bonds to three Ga", "HSE06": -2.64, "r²SCAN": -2.54, "PBEsol": -2.46}, {"member": "a vacancy of Ga (built at Ga53), 4.2 Å into the GaN from interface 2: N68, 2.3 Å from the defect's centre, with bonds to three Ga", "HSE06": -2.54, "r²SCAN": -2.45, "PBEsol": -2.37}], "agreement": {"margin": 0.1, "all methods": {"on_each_member's_sign": {"agree": 4, "disagree": 0}, "on_each_pair's_order": {"agree": 0, "disagree": 0, "too_close_to_tell": 6}}, "r²SCAN against HSE06": {"on_each_member's_sign": {"agree": 4, "disagree": 0}, "on_each_pair's_order": {"agree": 0, "disagree": 0, "too_close_to_tell": 6}, "mean_difference": 0.095, "mean_absolute_difference_as_percent_of_the_mean_size": 3.6, "mean_absolute_difference_in_changes_between_members_as_percent_of_their_mean_size": null}, "PBEsol against HSE06": {"on_each_member's_sign": {"agree": 4, "disagree": 0}, "on_each_pair's_order": {"agree": 0, "disagree": 0, "too_close_to_tell": 6}, "mean_difference": 0.18, "mean_absolute_difference_as_percent_of_the_mean_size": 6.9, "mean_absolute_difference_in_changes_between_members_as_percent_of_their_mean_size": null}}}]}